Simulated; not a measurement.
{"formula": "MgTa2O6", "space_group": "P4_2/mnm", "property": "core-level binding energy in X-ray photoemission", "of": {"line": "O 1s"}, "method": {"name": "HSE06 without the valence electrons' spin–orbit coupling, with a core electron taken out of one atom in a supercell of 72 atoms, and the valence electrons relaxed (ΔSCF)", "program": "dft", "known_error": "In our tests without moments, this calculation in HSE06 missed 25 measured lines of B to Ti by 0.45 eV on average, mostly on the low side."}, "notes": ["The hole leaves the supercell charged. The DFT code adds 0.47 eV for its periodic images, with the electrons' permittivity of 4.5 to 5.0 that it gives in r²SCAN.", "Counted from the valence band's top, an energy tells as much of that top as of the atom's charge, and a spectrum that is counted from the Fermi level would lie higher.", "The sites of O are numbered as the structure lists them, and a value without a site is the mean over its atoms.", "The energies are the calculation's own, with no measured line to set their scale. In the supercell, the DFT code's search for a lower state of the electrons was off. Satellites, vibrations and surfaces are left out.", "The remaining notes are on the crystal's structure and ground state.", "A real form can lie above another if it is made at high pressure or temperature. DFT can also misrank two forms, as r²SCAN puts rutile above anatase, and hcp Co above bcc.", "In a wide-gap oxide of Ti, V, Nb, Ta, Mo or W, the gap in r²SCAN is typically 0 to 15% below the measured edge of absorption, by our tests."], "values": {"binding_energy_from_the_valence_band_top_eV": 526.91, "binding_energy_from_the_valence_band_top_by_site_eV": {"O1": 526.97, "O2": 526.88}, "counted_from": "the valence band's top"}, "structure": {"cell": {"a": 4.724, "c": 9.191}, "sites": [["Mg", "2a", 0, 0, 0], ["Ta", "4e", 0, 0, 0.3322], ["O", "4f", 0.3106, 0.3106, 0], ["O", "8j", 0.2977, 0.2977, 0.3244]], "relaxed_in": "r²SCAN", "starting_structure": "a measured one from the Crystallography Open Database"}, "ground_state": {"method": "r²SCAN", "program": "dft", "energy_above_hull_meV_per_atom": 6, "magnetic_order": "none"}, "notes_on_the_results": {"notes": ["The same calculation in plain r²SCAN gives a mean of 528.31 eV. Part of that difference is the core's own, and alike in all of the element's crystals.", "The remaining notes are on the crystal's structure and ground state.", "The crystal lies 6 meV per atom above another structure of this formula, one built by analogy with a form of CdTa₂O₆, in space group Pbcn."]}, "run_times": {"this_property": ["HSE06 single point (18 atoms, 36 k-points): 26 s on 16 vCPUs (AMD EPYC).", "r²SCAN DFPT permittivity and Born charges with their ground state (18 atoms, 75 k-points, 144-point k-mesh for the field's response in a reduced basis): 88 s on 16 vCPUs (AMD EPYC).", "pydefect, image-charge correction: 1 s on 4 vCPUs (Intel Xeon).", "HSE06 ΔSCF core-level binding energy from a ground state and a spin-polarised core-hole run, 2 runs (72 atoms, 9 k-points): 15 to 19 min each on 16 vCPUs (AMD EPYC).", "r²SCAN single point (18 atoms, 36 k-points): 3 s on 4 vCPUs (AMD EPYC).", "r²SCAN ΔSCF core-level binding energy from a ground state and a spin-polarised core-hole run, 2 runs (72 atoms, 9 k-points): 43 to 44 s each on 16 vCPUs (AMD EPYC).", "Together these used 10 vCPU-hours."]}}